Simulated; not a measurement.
{"formula": "LiTl3O2", "space_group": "C2/m", "property": "spin–orbit splittings at the band edges", "method": {"name": "r²SCAN with spin–orbit coupling", "program": "dft", "known_error": "In our tests on 11 semiconductors with no atom heavier than tellurium, r²SCAN's split-off energies were typically 5% under the measured ones (in Carrier and Wei, arXiv:cond-mat/0403409), while its gaps are usually too narrow, and its spin splittings have had only one test against measurement (Sakano et al., arXiv:1205.3005)."}, "notes": ["The bands, and so the gap, were made self-consistent with spin–orbit coupling, with no atom moved.", "The crystal has an inversion, which with time reversal keeps every level twofold, so no band's spins are split.", "Coordinates of k are in the reciprocal axes of the conventional cell."], "caution": "The crystal's structure or ground state is in some doubt; see the notes after the results.", "structure": {"cell": {"a": 16.667, "b": 3.331, "c": 8.884, "beta": 109.25}, "sites": [["Li", "4i", 0.0426, 0, 0.1295], ["Tl", "4i", 0.1525, 0, 0.466], ["Tl", "4i", 0.3132, 0, 0.8913], ["Tl", "4i", 0.4367, 0, 0.2651], ["O", "4i", 0.0823, 0, 0.9456], ["O", "4i", 0.4166, 0, 0.7393]], "relaxed_in": "r²SCAN+rVV10", "starting_structure": "a calculated one from the Alexandria database"}, "values": {"r²SCAN_gap_without_the_coupling_eV": 0.98, "r²SCAN_gap_with_the_coupling_eV": 0.94, "valence_top_at": "near k = (0, 0.38, 0)", "conduction_bottom_at": "near k = (0.03, 0.45, −0.5)", "valence_spin_splitting_meV": 0, "valence_spin_splitting_coefficient_α_eV_Å": 0, "conduction_spin_splitting_meV": 0, "conduction_spin_splitting_coefficient_α_eV_Å": 0}, "ground_state": {"method": "r²SCAN+rVV10", "program": "dft", "energy_above_hull_meV_per_atom": 22, "magnetic_order": "none"}, "notes_on_the_results": {"notes": ["Without the coupling, neither edge is a threefold level that lies clear of the other bands, so no split-off energy is given.", "The remaining notes are on the crystal's structure and ground state.", "At its size, the gap in r²SCAN+rVV10 is typically 20 to 40% too narrow, by our tests, and can be under half the real one."]}, "run_times": {"this_property": ["r²SCAN single point, 2 runs (12 atoms): 13 s (60 k-points) and 21 s (192 k-points) on 4 vCPUs (Intel Xeon).", "r²SCAN single point with band energies, 2 runs (12 atoms, 60 k-points): 6 s (bands at 68 k-points) and 12 s (bands at 113 k-points) on 16 vCPUs (AMD EPYC).", "r²SCAN single point with band energies, 3 runs (12 atoms, 60 k-points): from 8 s (bands at 34 k-points) to 14 s (bands at 42 k-points) on 4 vCPUs, summing to 31 s.", "r²SCAN+SOC single point with band energies (12 atoms, 60 k-points, with a search for the band edges over many further k-points): 14 s on 16 vCPUs (AMD EPYC).", "Together these used 13 vCPU-minutes."]}}